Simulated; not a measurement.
{"formula": "CaPb2PtO6", "space_group": "Cmmm", "property": "band gap", "method": {"name": "HSE06, without phonons or spin–orbit coupling, but for the values that name the coupling", "program": "dft", "known_error": "In our tests HSE06 closed several narrow gaps, of up to 0.3 eV, and an optical one of 0.75 eV. A zero can also be false where the real crystal has a lower symmetry."}, "notes": ["The calculation keeps the crystal's symmetry, so it could miss a gap that needs orbitals or charges to order, or atoms to pair."], "caution": "The crystal's structure or ground state is in some doubt; see the notes after the results.", "values": {"band_gap_eV": 0.0, "band_gap_with_spin_orbit_eV": 0.0}, "structure": {"cell": {"a": 7.567, "b": 10.689, "c": 3.487}, "sites": [["Ca", "2a", 0, 0, 0], ["Pb", "4f", 0.25, 0.25, 0.5], ["Pt", "2b", 0.5, 0, 0], ["O", "4j", 0, 0.1508, 0.5], ["O", "8p", 0.1964, 0.3761, 0]], "relaxed_in": "r²SCAN", "starting_structure": "a calculated one, made by putting other elements into a structure from the Materials Project or the Crystallography Open Database and relaxing it with the learned potential PET-OMat"}, "ground_state": {"method": "r²SCAN", "program": "dft", "energy_above_hull_meV_per_atom": 43, "band_gap_eV": 0.0, "band_gap_with_spin_orbit_eV": 0.0, "magnetic_order": "none"}, "notes_on_the_results": {"notes": ["The valence and conduction bands overlap, by at least 0.08 eV.", "When HSE06 is made self-consistent with spin–orbit coupling, any gap is still under 0.05 eV.", "The remaining notes are on the crystal's structure and ground state.", "The ground state's bands, in r²SCAN, touch or overlap only slightly, and that functional can close a real gap."]}, "run_times": {"this_property": ["HSE06 single point with band energies (10 atoms, 128 k-points, bands at 3 k-points): 13 s on 16 vCPUs (Intel Xeon 6975P-C).", "HSE06 single point (10 atoms, 128 k-points): 22 s on 16 vCPUs (Intel Xeon Platinum 8488C).", "HSE06+SOC single point with band energies (10 atoms, 128 k-points, bands at 1 k-point): 3.5 min on 16 vCPUs (Intel Xeon).", "Together these used 66 vCPU-minutes."]}}